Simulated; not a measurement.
{"formula": "C9H4CoN2O4", "space_group": "P2_1/c", "property": "magnetic ground state among collinear orders", "method": {"name": "r²SCAN+rVV10", "program": "dft", "known_error": "On insulators without a U in our tests, it told rightly whether a magnet has a net moment or is an antiferromagnet in 124 of 135, missed measured ordered moments by 0.4 μB on average, and gave an order to 9 of 22 that really have none. Its competing phases and elements may have used any of our builds. Put on one zero, their energies agreed within 0.13 meV per atom in nine of ten, but about one magnetic run in fifty ended in another state."}, "notes": ["The moments are spins alone, and a site's is that within a sphere whose radius is about 0.4 of its atom's shortest bond.", "A label such as O4 counts that element's sites, in the structure's order.", "Without a U, the gap in r²SCAN+rVV10 of a compound with moments on an open d shell can be several times too narrow."], "caution": "Some of these results are doubtful; see the notes after them.", "structure": {"cell": {"a": 9.899, "b": 5.936, "c": 15.555, "beta": 122.48}, "sites": [["Co", "4e", 0.0808, 0.2217, 0.3273], ["C", "4e", 0.1287, 0.5926, 0.4681], ["C", "4e", 0.1854, 0.052, 0.7029], ["C", "4e", 0.2524, 0.6196, 0.8058], ["C", "4e", 0.3487, 0.0984, 0.04], ["C", "4e", 0.3503, 0.5028, 0.2901], ["C", "4e", 0.3788, 0.6019, 0.5964], ["C", "4e", 0.3803, 0.7074, 0.3439], ["C", "4e", 0.4693, 0.243, 0.5714], ["C", "4e", 0.472, 0.1525, 0.8179], ["O", "4e", 0.071, 0.0591, 0.7218], ["O", "4e", 0.1381, 0.6223, 0.7135], ["O", "4e", 0.1609, 0.0936, 0.6182], ["O", "4e", 0.2666, 0.0286, 0.3688], ["N", "4e", 0.1898, 0.098, 0.9591], ["N", "4e", 0.2364, 0.7172, 0.548], ["H", "4e", 0.0066, 0.6465, 0.4181], ["H", "4e", 0.2126, 0.6324, 0.0701], ["H", "4e", 0.4467, 0.084, 0.5323], ["H", "4e", 0.4497, 0.1921, 0.2757]], "relaxed_in": "r²SCAN+rVV10", "starting_structure": "a measured one from the Crystallography Open Database"}, "values": {"magnetic_order": "antiferromagnetic", "kind_of_order_is_decided_in_this_method": true, "net_moment_μB_per_formula_unit": 0.0, "site_moments_μB": {"Co": [2.48, -2.48], "O4": [0.03, -0.03]}, "list_of_orders": [{"order": "the ground state's order (spins opposed in all of the Co–Co pairs at 3.60 Å, all at 6.91 Å and all at 7.54 Å)", "energy_meV_per_magnetic_atom": -1.9}, {"order": "spins opposed in all of the Co–Co pairs at 3.60 Å, none at 6.91 Å and all at 7.54 Å", "energy_meV_per_magnetic_atom": -1.9}, {"order": "spins opposed in all of the Co–Co pairs at 3.60 Å, all at 6.91 Å and none at 7.54 Å", "energy_meV_per_magnetic_atom": -1.8}, {"order": "spins opposed in all of the Co–Co pairs at 3.60 Å, none at 6.91 Å and none at 7.54 Å", "energy_meV_per_magnetic_atom": -1.8}, {"order": "parallel spins", "energy_meV_per_magnetic_atom": 0}]}, "ground_state": {"method": "r²SCAN+rVV10", "program": "dft", "energy_above_hull_meV_per_atom": 174}, "notes_on_the_results": {"notes": ["By their coarse meshes of k-points, the list's energies can be several meV off.", "Spins are opposed in all of the Co–Co pairs at 3.61 Å. The spins form alternating (010) layers, 3.0 Å apart.", "This is the lowest state found from 14 collinear starts. The list's distances and energies, per Co, are from rougher runs with fewer k-points, on the structure relaxed from parallel spins. With the two compared states relaxed and with the full k-points, this state lies 2.1 meV per Co below parallel spins. The list leaves out further states, from −1.1 up."]}}